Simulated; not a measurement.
{"formula": "C14H10FN3O", "space_group": "P-1", "property": "electric field gradients and quadrupole couplings", "method": {"name": "r²SCAN+rVV10", "program": "dft", "known_error": "In our tests on 74 crystals, 83 quadrupole couplings of various elements lay typically 10% from the measured ones, and within 25% four times in five, though small ones can be far off."}, "notes": ["The gradients are for atoms at rest. Vzz is the tensor's principal value of largest size. A coupling is the size of eQVzz/h, for the isotope's tabulated quadrupole moment Q (Stone, IAEA, INDC(NDS)-0833, 2021). A site's number counts its element's sites in the structure's order.", "Our tests had no ²H, and no ¹⁴N in a molecule. Where water or a CH₃, NH₃ or NH₄ group turns, a measured coupling is an average, and can be far smaller."], "caution": "Some of these results are doubtful; see the notes after them.", "values": {"sites": {"C1": {"Vzz_1e21_V_per_m2": 3.07, "asymmetry": 0.09}, "C2": {"Vzz_1e21_V_per_m2": -0.89, "asymmetry": 0.17}, "C3": {"Vzz_1e21_V_per_m2": 2.09, "asymmetry": 0.09}, "C4": {"Vzz_1e21_V_per_m2": -3.05, "asymmetry": 0.1}, "C5": {"Vzz_1e21_V_per_m2": -2.69, "asymmetry": 0.06}, "C6": {"Vzz_1e21_V_per_m2": 2.23, "asymmetry": 0.31}, "C7": {"Vzz_1e21_V_per_m2": 1.89, "asymmetry": 0.31}, "C8": {"Vzz_1e21_V_per_m2": 1.96, "asymmetry": 0.15}, "C9": {"Vzz_1e21_V_per_m2": 2.5, "asymmetry": 0.19}, "C10": {"Vzz_1e21_V_per_m2": 2.77, "asymmetry": 0.63}, "C11": {"Vzz_1e21_V_per_m2": 2.36, "asymmetry": 0.32}, "C12": {"Vzz_1e21_V_per_m2": 1.92, "asymmetry": 0.1}, "C13": {"Vzz_1e21_V_per_m2": 4.37, "asymmetry": 0.9}, "C14": {"Vzz_1e21_V_per_m2": 3.09, "asymmetry": 0.11}, "H1": {"Vzz_1e21_V_per_m2": 2.91, "asymmetry": 0.06, "isotope": "2H", "quadrupole_coupling_size_MHz": 0.201, "highest_NQR_line_MHz": 0.154}, "H2": {"Vzz_1e21_V_per_m2": 2.91, "asymmetry": 0.07, "isotope": "2H", "quadrupole_coupling_size_MHz": 0.201, "highest_NQR_line_MHz": 0.154}, "H3": {"Vzz_1e21_V_per_m2": 3.02, "asymmetry": 0.2, "isotope": "2H", "quadrupole_coupling_size_MHz": 0.209, "highest_NQR_line_MHz": 0.167}, "H4": {"Vzz_1e21_V_per_m2": 2.85, "asymmetry": 0.08, "isotope": "2H", "quadrupole_coupling_size_MHz": 0.197, "highest_NQR_line_MHz": 0.152}, "H5": {"Vzz_1e21_V_per_m2": 2.91, "asymmetry": 0.07, "isotope": "2H", "quadrupole_coupling_size_MHz": 0.201, "highest_NQR_line_MHz": 0.155}, "H6": {"Vzz_1e21_V_per_m2": 2.9, "asymmetry": 0.08, "isotope": "2H", "quadrupole_coupling_size_MHz": 0.2, "highest_NQR_line_MHz": 0.154}, "H7": {"Vzz_1e21_V_per_m2": 2.92, "asymmetry": 0.07, "isotope": "2H", "quadrupole_coupling_size_MHz": 0.201, "highest_NQR_line_MHz": 0.154}, "H8": {"Vzz_1e21_V_per_m2": 2.74, "asymmetry": 0.21, "isotope": "2H", "quadrupole_coupling_size_MHz": 0.189, "highest_NQR_line_MHz": 0.152}, "H9": {"Vzz_1e21_V_per_m2": 2.93, "asymmetry": 0.06, "isotope": "2H", "quadrupole_coupling_size_MHz": 0.202, "highest_NQR_line_MHz": 0.155}, "H10": {"Vzz_1e21_V_per_m2": 2.81, "asymmetry": 0.07, "isotope": "2H", "quadrupole_coupling_size_MHz": 0.194, "highest_NQR_line_MHz": 0.149}, "O": {"Vzz_1e21_V_per_m2": -12.8, "asymmetry": 0.55, "isotope": "17O", "quadrupole_coupling_size_MHz": 7.95, "highest_NQR_line_MHz": 2.26}, "N1": {"Vzz_1e21_V_per_m2": -7.36, "asymmetry": 0.66, "Vzz_axis": "at 87° to the line to its nearest atom, an H", "isotope": "14N", "quadrupole_coupling_size_MHz": 3.64, "highest_NQR_line_MHz": 3.33}, "N2": {"Vzz_1e21_V_per_m2": -11.6, "asymmetry": 0.04, "Vzz_axis": "at 47° to its shortest bond (to C)", "isotope": "14N", "quadrupole_coupling_size_MHz": 5.74, "highest_NQR_line_MHz": 4.37}, "N3": {"Vzz_1e21_V_per_m2": -6.53, "asymmetry": 0.36, "Vzz_axis": "at 87° to the line to its nearest atom, an H", "isotope": "14N", "quadrupole_coupling_size_MHz": 3.23, "highest_NQR_line_MHz": 2.71}, "F": {"Vzz_1e21_V_per_m2": 27.4, "asymmetry": 0.14}}}, "structure": {"cell": {"a": 6.137, "b": 9.116, "c": 10.945, "alpha": 66.77, "beta": 79.71, "gamma": 87.21}, "sites": [["C", "2i", 0.0284, 0.4058, 0.375], ["C", "2i", 0.0193, 0.7795, 0.0777], ["C", "2i", 0.0113, 0.9604, 0.3181], ["C", "2i", 0.0589, 0.354, 0.1736], ["C", "2i", 0.0653, 0.9017, 0.218], ["C", "2i", 0.0669, 0.6476, 0.7062], ["C", "2i", 0.0873, 0.1894, 0.8067], ["C", "2i", 0.2014, 0.0724, 0.6052], ["C", "2i", 0.2466, 0.4632, 0.3364], ["C", "2i", 0.243, 0.8542, 0.0372], ["C", "2i", 0.2794, 0.4075, 0.1356], ["C", "2i", 0.2977, 0.2247, 0.7289], ["C", "2i", 0.3482, 0.1637, 0.6302], ["C", "2i", 0.3706, 0.4639, 0.2164], ["H", "2i", 0.0681, 0.6, 0.53], ["H", "2i", 0.1288, 1.0321, 0.3351], ["H", "2i", 0.1983, 0.7484, 0.8731], ["H", "2i", 0.2365, 0.693, 0.6757], ["H", "2i", 0.2537, 0.0279, 0.5265], ["H", "2i", 0.3208, 0.5041, 0.4006], ["H", "2i", 0.3762, 0.4017, 0.045], ["H", "2i", 0.3906, 0.9999, 0.1109], ["H", "2i", 0.4201, 0.292, 0.7468], ["H", "2i", 0.5414, 0.5077, 0.1853], ["O", "2i", 0.3852, 0.8569, 0.9398], ["N", "2i", 0.04, 0.7014, 0.9055], ["N", "2i", 0.0752, 0.288, 0.9853], ["N", "2i", 0.2621, 0.9228, 0.1255], ["F", "2i", 0.446, 0.805, 0.4465]], "relaxed_in": "r²SCAN+rVV10", "starting_structure": "a measured one from the Crystallography Open Database"}, "ground_state": {"method": "r²SCAN+rVV10", "program": "dft", "energy_above_hull_meV_per_atom": 272, "magnetic_order": "none"}, "notes_on_the_results": {"notes": ["By Löwdin's projections, N1's p orbital along the axis of Vzz holds 1.53 electrons, and the two across it 1.18 each on average; N2's p orbital along the axis of Vzz holds 1.60 electrons, and the two across it 1.07 each on average; N3's p orbital along the axis of Vzz holds 1.57 electrons, and the two across it 1.24 each on average. These counts move charge from anions to cations, so they compare only between sites with like neighbours, and to about 0.03 electron. In our tests such counts followed large changes of a gradient, but not always those of about 10%.", "Where the asymmetry is near 1, Vzz's sign and axis say little.", "The remaining notes are on the crystal's structure and ground state.", "Its volume ends 8% smaller and its cell's c ends 6% shorter than in the measured structure from which it began. The calculation leaves out thermal and zero-point expansion.", "In our tests on crystals of molecules, so narrow a gap in r²SCAN+rVV10 was typically 25 to 40% narrower than HSE06's, which may itself be too narrow."]}, "run_times": {"this_property": ["r²SCAN+rVV10 single point with electric field gradients (58 atoms, 84 k-points): 23 s on 16 vCPUs (AMD EPYC).", "r²SCAN+rVV10 single point (58 atoms, 84 k-points): 37 s on 16 vCPUs (AMD EPYC).", "Together these used 16 vCPU-minutes."]}}